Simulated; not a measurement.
{"formula": "Ni3B7O13Cl", "space_group": "F-43c", "property": "surface energy and band edges", "of": {"face": "(3 3 1)", "terminations": ["O (out of Ni3O3), with B (out of B2O2) at 0.09 Å, 2 O at 0.43 Å, 2 B (out of B3O2Cl) at 0.60 Å, half a plane of O at 0.89 Å, 2 O (out of B2O2) at 1.02 Å, Ni2O2 (out of Ni3O3) at 1.32 Å, B2O (out of B2O2) at 1.51 Å, 2 O at 1.81 Å, B3OCl (out of B3O2Cl) at 1.97 Å and 2 O at 2.23 Å beneath it as cut", "O (out of B3O2Cl), with O (out of B2O2) at 0.46 Å, NiO (out of Ni3O3) at 0.63 Å, 2 B (out of B2O2) at 0.85 Å, half a plane of O at 1.09 Å, BO2Cl (out of B3O2Cl) at 1.34 Å, BO2 (out of B2O2) at 1.78 Å, Ni3O2 (out of Ni3O3) at 2.00 Å and B2O2 at 2.25 Å beneath it as cut"]}, "method": {"name": "r²SCAN+U (U = 2.4 eV on Ni) on a slab", "program": "dft"}, "notes": ["The cut isn't flat, but goes round some atoms.", "The cut breaks 7.7 B–O (1.43 to 1.67 Å), 4.5 Ni–Cl (3.00 Å) and 4.5 Ni–O (2.01 Å) bonds per nm², for the two new faces together.", "The slab's two sides differ, so its energy and stress are their means, and any pair of numbers is in the order of the terminations.", "With a U, the d or f electrons at a face may have several states, and no other was sought.", "The slab is bare and stoichiometric. A learned potential (PET-OMat) chose its cut.", "The remaining notes are on the crystal's structure and ground state.", "In our tests on oxides of divalent Mn or Ni, the gap in r²SCAN with a U was mostly too narrow, by up to 1.8 eV.", "r²SCAN+U can choose the wrong magnetic order, or give one to a crystal that really has none."], "caution": "Some of these results are doubtful; see the notes after them.", "structure": {"cell": {"a": 11.988}, "sites": [["Ni", "24c", 0, 0.25, 0.25], ["B", "24d", 0.25, 0, 0], ["B", "32e", 0.0805, 0.0805, 0.0805], ["O", "8a", 0, 0, 0], ["O", "96h", 0.0182, 0.0984, 0.1803], ["Cl", "8b", 0.25, 0.25, 0.25]], "relaxed_in": "r²SCAN+U (U = 2.4 eV on Ni)", "starting_structure": "a calculated one from the Materials Cloud three-dimensional crystals database, as copied in the data set Massive Atomic Diversity", "slab": {"atoms": 288, "thickness_A": 16.5, "surface_cell": {"a": 8.48, "b": 18.96, "gamma": 77.1}}}, "values": {"mean_surface_energy_J_per_m2": null, "ionisation_energy_eV": null, "electron_affinity_eV": null}, "ground_state": {"method": "r²SCAN+U", "program": "dft", "energy_above_hull_meV_per_atom": 13, "magnetic_order": "antiferromagnetic"}, "notes_on_the_results": {"notes": ["As cut, the slab has an electric field inside, from a polar cut or from charge that passes between its sides, and it wasn't relaxed. Another termination of this face needn't have one. Such a field tilts a slab's levels, and makes its energy depend on its thickness. So its figures are unreliable, and none is given as a value.", "The remaining notes are on the crystal's structure and ground state.", "The crystal lies 13 meV per atom above another structure of this formula, in space group Pca2_1."], "on_the_method": {"known_error": "None applies, since it gives no value."}}, "run_times": {"this_property": ["The learned potential PET-OMat, first guess at the structure, which DFT may not use (48 atoms): 13 s on 4 vCPUs (AMD EPYC).", "The learned potential PET-OMat, screening and relaxations of candidate slabs, 8 runs: from 7 s (at most 96 atoms) to 12 min (at most 200 atoms, 4 faces) on 16 vCPUs, summing to 36 min.", "r²SCAN+U relaxation in a fixed cell, 10 runs (spin-polarised): from 2.1 min (48 atoms, 36 k-points, 8 steps) to 55 min (144 atoms, 25 k-points, cell with vacuum, 9 steps) on 16 vCPUs, summing to 1.9 h.", "r²SCAN+U relaxation in a fixed cell, 3 runs (spin-polarised): from 11 min (48 atoms, 504 k-points, 9 steps) to 1.7 h (240 atoms, 15 k-points, cell with vacuum, 15 steps) on 32 vCPUs (Intel Xeon), summing to 2.1 h.", "r²SCAN+U single point, 23 runs (spin-polarised): from 28 s (48 atoms, 36 k-points) to 72 min (288 atoms, 6 k-points, cell with vacuum) on 16 vCPUs, summing to 6.6 h.", "r²SCAN+U single point, 5 runs (spin-polarised, cell with vacuum): from 25 min (240 atoms, 28 k-points) to 2.3 h (288 atoms, 21 k-points) on 32 vCPUs (Intel Xeon), summing to 6.8 h.", "r²SCAN+U single point with band energies, 3 runs (spin-polarised): from 10 s (48 atoms, 16 k-points, bands at 1 k-point) to 37 min (144 atoms, 49 k-points, bands at 20 k-points, cell with vacuum) on 16 vCPUs, summing to 49 min.", "r²SCAN+U single point with band energies (240 atoms, 28 k-points, bands at 17 k-points, spin-polarised, cell with vacuum): 44 min on 32 vCPUs (Intel Xeon).", "HSE06 single point (48 atoms, 16 k-points, spin-polarised): 42 s on 16 vCPUs (AMD EPYC).", "Together these used 465 vCPU-hours.", "These runs were for 8 cuts of its faces together."]}}